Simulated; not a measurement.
{"formula": "Ti3V3Ir2", "space_group": "R32", "property": "Bader charges", "method": {"name": "r²SCAN, with Bader's analysis of the density", "program": "our DFT code", "known_error": "In our tests on over 100 crystals, our DFT code's and VASP's mean charges of an element differed by 0.01 e in the median, and by about 0.3 e at most, in perchlorates, where our DFT code's match a calculation with all the electrons."}, "notes": ["A Bader charge is not an oxidation state: in a salt it's usually smaller, and in an alloy it also counts how the atoms share the space.", "Our own script averages the atoms' charges, and gives any maximum of the density on a bond between two like atoms of a non-metal or metalloid to those atoms.", "Electrons between the atoms, as in an electride, count as an atom's unless the density has a maximum there.", "The values leave out spin–orbit coupling."], "caution": "The crystal's structure or ground state is in some doubt; see the notes after the results.", "values": {"mean_charges_e": {"Ti": 1.17, "V": 0.6, "Ir": -2.66}, "mean_basin_volumes_Å3": {"Ti": 10.1, "V": 11.9, "Ir": 25.1}}, "structure": {"cell": {"a": 6.913, "c": 8.427}, "sites": [["Ti", "9d", 0.7511, 0, 0], ["V", "9e", 0.2498, 0, 0.5], ["Ir", "6c", 0, 0, 0.2533]], "relaxed_in": "r²SCAN", "starting_structure": "a calculated one from the Open Quantum Materials Database"}, "ground_state": {"method": "r²SCAN", "program": "our DFT code", "energy_above_hull_meV_per_atom": 58, "magnetic_order": "antiferromagnetic"}, "notes_on_the_results": {"notes": ["The remaining notes are on the crystal's structure and ground state.", "Only some starts reach its moments, and DFT often gives such a metal moments that the real one lacks, so this one's may not be real."]}, "run_times": {"this_property": ["Our DFT code, r²SCAN single point with Bader charges (16 atoms, 7×7×7 k-mesh, spin-polarised): 44 s on 16 vCPUs (AMD EPYC)."]}}